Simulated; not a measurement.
{"formula": "Sc14ZrNb", "space_group": "Amm2", "property": "orbital make-up of the electronic states", "method": {"name": "r²SCAN, with Löwdin's projections of the states", "program": "our DFT code", "known_error": "In our tests on 61 crystals, our DFT code and VASP agreed within 0.05 eV on a centre and 1 point on a share nine times in ten, but another choice of orbitals often changes a share by 10 to 60% of itself, and typically moves a centre by 0.1 eV, or by 0.3 for an early metal's d and 0.7 for a metal's p."}, "notes": ["Our DFT code projects the states on free atoms' orbitals, made orthogonal by Löwdin's method, and our own script averages over energy, so counts and shares are approximate.", "A shell's centre is the mean energy of the middle 80% of its filled states, over all its element's atoms, and its marks are the means around their 10% and 90% points. Its count includes its share of the bonds, so a formally empty shell has one too.", "Energies are from the Fermi level, and states are counted down to −17 eV. A shell may have gaps between its marks, so its centre is a mean and needn't be a level. Weight in a distant band can pull a mark far out, and the centre too.", "Densities of states are of both spins, and are converged to about 5%, except beside narrow peaks and in dips. Those at the Fermi level are averaged over about 0.1 eV, so beside a steep edge they take in its tail.", "The rest of the states lies in shells that aren't named, such as most elements' outer s, or in no orbital, as between the atoms. Most metals' empty p shells aren't projected on, so their neighbours' counts and shares take in part of that weight.", "The d shell of Sc is wide enough to take in part of the neighbours' states, so its weight in the filled states and at the Fermi level can be too high.", "The remaining notes are on the crystal's structure and ground state.", "r²SCAN can give a metal moments that are too large, or that the real one lacks, and can choose the wrong order."], "values": {"filled_shells": {"Sc 3d": {"electrons_per_atom": 1.8, "centre_eV": -0.9, "lower_mark_eV": -2.0, "upper_mark_eV": -0.2}, "Zr 4d": {"electrons_per_atom": 3.3, "centre_eV": -0.93, "lower_mark_eV": -2.1, "upper_mark_eV": -0.2}, "Nb 4d": {"electrons_per_atom": 4.7, "centre_eV": -1.14, "lower_mark_eV": -2.1, "upper_mark_eV": -0.4}}, "states_at_the_fermi_level_per_eV_per_atom": 0.87, "mean_states_per_eV_per_atom_in_ranges_from_the_fermi_level": {"−1.5 to 0 eV": 1.28, "−0.3 to 0 eV": 1.17, "0 to 0.3 eV": 0.93, "0 to 1.5 eV": 1.45}, "shares_at_the_fermi_level_percent": {"Sc 3d": 70, "Zr 4d": 11, "Nb 4d": 6, "the rest": 13}, "states_at_the_fermi_level_per_eV_per_atom_of_its_element": {"Sc 3d": 0.69, "Zr 4d": 1.48, "Nb 4d": 0.86}}, "structure": {"cell": {"a": 9.92, "b": 7.819, "c": 9.976}, "sites": [["Sc", "2a", 0, 0, 0], ["Sc", "2a", 0, 0, 0.4489], ["Sc", "4c", 0.228, 0, 0.2234], ["Sc", "4c", 0.2773, 0, 0.6646], ["Sc", "4d", 0, 0.2051, 0.7234], ["Sc", "4e", 0.5, 0.2072, 0.1682], ["Sc", "8f", 0.2678, 0.21, 0.9365], ["Zr", "2b", 0.5, 0, 0.4452], ["Nb", "2b", 0.5, 0, 0.872]], "relaxed_in": "r²SCAN", "starting_structure": "a calculated one from the Alexandria database"}, "ground_state": {"method": "r²SCAN", "program": "our DFT code", "energy_above_hull_meV_per_atom": 79, "magnetic_order": "antiferromagnetic"}, "notes_on_the_results": {"notes": ["Within 1.5 eV of the Fermi level the density of states, per eV and atom and averaged over about 0.1 eV, is highest (1.89) at +1.05 eV. Within 1.5 eV of the Fermi level it is lowest (0.85) at +0.10 eV."]}, "run_times": {"this_property": ["Our DFT code, r²SCAN single point with density of states (32 atoms, 80 k-points, 441-point k-mesh for the density of states, spin-polarised): 13 min on 16 vCPUs (AMD EPYC)."]}}